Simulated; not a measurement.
{"formula": "CrAsTe", "space_group": "P2_13", "property": "magnetic ordering temperature, exchange couplings and magnons", "method": {"name": "r²SCAN linear response, with a classical Monte Carlo", "program": "The DFT code and UppASD 6.0.2", "known_error": "On insulators it came within a fifth of the measured ordering temperature for 10 of 16 in our first test, but within a quarter for only 3 of 11 in a second, where it gave 0.5 to 5 times the measured one."}, "notes": ["The spins are turned slightly, with all the electrons free to relax, and the energy is mapped on E = −Σ J e·e over pairs of unit vectors, so a positive J favours parallel spins.", "The magnons are from linear spin-wave theory without anisotropy.", "The response is on a k-mesh of 108 points, with 132 empty bands and a smearing of 0.05 eV.", "The Curie–Weiss temperature is much rougher than an ordering temperature, and can have the wrong sign where couplings compete.", "A coupling's neighbours are the number of such pairs that an atom of its first site has, on average.", "With the same couplings, quantum spins S would have mean-field and Curie–Weiss temperatures (S + 1)/S times as large as these classical ones.", "For Cr, Mn, Fe and Ni, r²SCAN's couplings are about 1.1 to 1.7 times too strong (judging by Alaei et al., arXiv:2504.15764). Classical spins order too low, which partly hides that in the temperature.", "The values leave out spin–orbit coupling.", "The remaining notes are on the crystal's structure and ground state.", "r²SCAN can choose the wrong magnetic order, or give one to a crystal that really has none."], "caution": "The crystal's structure or ground state is in some doubt; see the notes after the results.", "values": {"curie_temperature_K": 464, "mean_field_temperature_K": 596, "curie_weiss_temperature_K": 596, "model_keeps_the_order": true, "magnon_bandwidth_meV": 147, "spin_wave_stiffness_meV_Å2": 354, "exchange_stiffness_pJ_per_m": 6.5, "mean_spins_with_what_they_induce_μB": {"Cr": 3.0}, "chief_couplings": [{"pair": "Cr–Cr", "distance_Å": 4.39, "neighbours": 6, "J_meV": 17.5}, {"pair": "Cr–Cr", "distance_Å": 4.66, "neighbours": 6, "J_meV": 9.1}, {"pair": "Cr–Cr", "distance_Å": 6.39, "neighbours": 6, "J_meV": -1.4}]}, "structure": {"cell": {"a": 6.39}, "sites": [["Cr", "4a", 0.2655, 0.2655, 0.2655], ["As", "4a", 0.8689, 0.8689, 0.8689], ["Te", "4a", 0.6325, 0.6325, 0.6325]], "relaxed_in": "r²SCAN", "starting_structure": "a calculated one from the Alexandria database"}, "ground_state": {"method": "r²SCAN", "program": "dft", "energy_above_hull_meV_per_atom": 5, "magnetic_order": "ferromagnetic"}, "notes_on_the_results": {"notes": ["In this calculation it is an insulator. The moment on As (0.16 μB) counts as induced, and not as a spin.", "All of one atom's couplings add up to: Cr +154 meV. The model fades them out between 7 and 14 Å, and each sum is of the faded ones, though the chief couplings are given whole.", "In the model this order is stable against every small turn, so no spiral, canting or other order lies lower.", "The remaining notes are on the crystal's structure and ground state.", "Without a U, the gap in r²SCAN of a compound with moments on an open d shell can be several times too narrow."]}, "run_times": {"this_property": ["r²SCAN single point (12 atoms, 54 k-points, spin-polarised, light settings): 14 s on 4 vCPUs (AMD EPYC).", "r²SCAN single point with exchange couplings (12 atoms, 108 k-points, spin-polarised): 2.0 min on 16 vCPUs (AMD EPYC).", "UppASD, classical Heisenberg Monte Carlo temperature scan with the model's ground state and spin waves (4 spins and 352 couplings per cell, supercells of some thousands of spins): 24 s on 16 vCPUs (AMD EPYC).", "Together these used 40 vCPU-minutes."]}}